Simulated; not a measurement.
{"property": "capture of carriers at a defect's level", "host": "4H-SiC", "formula": "SiC", "space_group": "P6_3mc", "defect": "O on a site of C", "symbol": "O_C", "level": "(+2/+1)", "lies_on": "the hexagonal site of C", "series": ["Capture at the levels of O_C in 4H-SiC", "Capture at the (+2/+1) level of O_C in 4H-SiC, alone and with a neighbouring defect", "Capture at the (+2/+1) level of defects on a site of C in 4H-SiC", "Capture at the (+2/+1) level of O on a group-IV site, in several hosts"], "method": "Every value is calculated by DFT, and not measured, in our plane-wave PAW DFT code. Each is under its method's name: the screened hybrid HSE06; DD-r²SCAN, which is r²SCAN with a share of 1/ε∞ = 0.151 of unscreened exact exchange; the middle-range hybrid HISS; or plain r²SCAN, whose gap is too narrow. The cell has 160 sites, on r²SCAN's lattice, with a shifted 2×2×2 k-mesh and smooth cutoffs centred on 510 eV (HSE06 and HISS) and 540 eV (DD-r²SCAN and r²SCAN). Each charge's start came from a search of many sites, shapes and spins in r²SCAN and HSE06, on an earlier build. HSE06 relaxed those starts. To find two states that a downhill path joins, one charge's structure is then given the other charge and relaxed. Each method relaxed both states at those spins, and followed each along the line through the minima, with closed shells kept unpolarised. Lower electronic states were searched for at both minima's structures, and not at the other points. The points take a looser SCF tolerance than the default, which moved a test's energy by under 0.2 meV. Where the carrier leaves its orbital on the defect, the difference of the two curves is extended as a straight line. Levels have Kumagai and Oba's correction (Phys. Rev. B 89, 195205), and count from that method's own band edges. The ions beyond the cell are added, as a second vibration that a point charge displaces, to the relaxation energies, Huang–Rhys factors, light, barriers and cross-sections. Cross-sections follow Alkauskas, Yan and Van de Walle (Phys. Rev. B 90, 075202), on each method's anharmonic curves. All take HSE06's electron–phonon coupling with the bands within 26 meV of the edge, uncorrected for the cell's charge, and a point charge's Sommerfeld factor at HSE06's harmonic mean mass. That analysis is by our own code. There is no spin–orbit coupling, dispersion term, vibrational entropy or narrowing of the gap by vibrations.", "lab_check": {"result": "This kind missed most of the marks that were set before it was compared with measurements. Only its levels passed. The figures are HSE06's, mostly for Si, Ge and GaN, and no gate oxide or silicon nitride was checked.", "levels": "Passed in HSE06 and DD-r²SCAN, and missed in the other two. 55 of 57 were found, and missed by 0.13 eV on average (10% of the gap), and by up to 0.67. DD-r²SCAN's missed by 0.13, HISS's by 0.18 and r²SCAN's by 0.28. Differences within a host missed by 0.14 eV, which is 90% of their mean size, though those over 0.2 eV had the right sign in 93% of pairs. The only three in oxides (Ga₂O₃ and ZnO) were all about 0.4 eV too shallow (34 to 71% of their depth). HSE06's gaps of GaN and AlN are 8% too narrow, and the other hybrids' 5 to 16% too wide. Oxides' gaps may be further off.", "relaxation_energies": "Missed. 20 were too large by 0.17 eV on average (53% of the measured mean), as an offset and not a factor, and the other hybrids' were larger still. In GaN about 0.07 eV of that comes from how the measured ones are defined. Changes within a host were good to 28%, and those over 0.1 eV had the right sign in 96% of pairs. Ten phonon energies were 37% too low, largely as they leave out the ions beyond the cell.", "light": "Missed. All 16 energies were too low, by 0.45 eV on average (17%; DD-r²SCAN's missed by 12% and HISS's by 11%) and by up to 1.3 in ZnO, though changes over 0.2 eV within a host all had the right sign. Ten widths in GaN were within 11% on average, but their order was unreliable.", "cross_sections": "Missed badly. 30 of 44 got a value. The 16 that release under three times their relaxation energy were off by a median factor of 10, and by up to 10⁵. The other 14 were off by a median factor of about 6,000, and by up to 10¹⁰ or more, nearly all too low, as were all 7 at attractive centres.", "barriers": "Missed. The cross-sections' own had a value for only 11, which missed by 0.02 eV on average, or as much as their size. Of the 16 classical barriers on the curves, 8 were under 0.1 eV, and the rest were 0.12 to 2.3 eV. So a high barrier or a small cross-section here doesn't show that the real capture is slow."}, "known_error": "A random sample, of 69 levels of 25 defects, was repeated in HSE06 in a cell about twice as large, at one k-point. In gaps over 2 eV the levels moved by 0.3% of the gap on average, the relaxation energies by 1.5% of their mean and the barriers by 5% of theirs. In narrower gaps those were 1.3%, 7% and 27%, the last mostly in a few cases. Cross-sections typically moved under twofold, but at worst by over 10⁵ (in Ge). By the later, fuller set of those repeats, about one in nine distances between the minima, and one in seven Huang–Rhys factors, moved by 10% or more. Searching 26 crossings in all coordinates changed their barriers by about 20% of their mean, and lowered 5 by over 0.1 eV. In a small cell, VASP's HSE06 repeated 172 sums of the two relaxation energies to 0.3% of their mean in the wider gaps, and to 0.5% in the narrower. In one more it ended in another electronic state, and was 55% higher. A barrier that rests on an extended curve is rough. Searching 61 defects again, with three times the random moves, found a lower state at 7 of their 183 stable charges (4%).", "definitions": "Q is the mass-weighted distance along the straight line from the higher charge's minimum (x = 0) to the lower's (x = 1). A charge's relaxation energy is its energy at the other's structure above its own minimum. Its phonon energy is from the cell's curvature along Q about that minimum, and its Huang–Rhys factor counts the phonons in its relaxation. A barrier on the curves is the least classical energy at which the two states meet, with the carrier at its band's edge. Tunnelling or a crossing off the line can make a real activation energy far lower, and a repulsive centre's field adds to it. Marcus's is (released − λ)²/4λ, for the mean relaxation energy λ, where the two are within twofold. A capture is inverted if it releases more than the final charge's relaxation energy. Light's energies are vertical ones, between the level and that band's edge. They're given where they lie in the gap and both charges keep the carrier on the defect, and don't show that it glows. A width is at half height, for a Gaussian. It takes one vibration along the line for all those in the cell, and so is narrower than they would give wherever soft and stiff ones both take part. A cross-section is for direct capture by many phonons alone, into one final structure, and is the coefficient over √(3kT/m), with the density-of-states mass. It leaves out capture through excited or hydrogen-like states, other vibrations, Auger capture and light, so a real one can be far larger. The carrier is taken to be in its band, though many oxides trap holes by themselves. A host's atom between the sites, with an empty site beside it, has sometimes just swung aside by about 1 Å, with its bonds whole. A small v is a vacancy.", "notes_with_values_in_HSE06_unless_they_name_another_method": ["Some of these results are doubtful; see the notes after them."], "band_gap_eV": {"HSE06": 3.14, "DD-r²SCAN": 3.5, "HISS": 3.68, "r²SCAN": 2.61}, "level_above_valence_band_eV": {"HSE06": 2.13, "DD-r²SCAN": 2.22, "HISS": 2.45, "r²SCAN": 1.71}, "distance_between_the_minima_u½Å": {"HSE06": 2.27, "DD-r²SCAN": 2.37, "HISS": 2.45, "r²SCAN": 2.23}, "longest_move_of_an_atom_Å": {"HSE06": 0.44, "DD-r²SCAN": 0.47, "HISS": 0.49, "r²SCAN": 0.44}, "part_of_each_relaxation_energy_from_ions_beyond_the_cell_eV": 0.09, "states": [{"charge": 2, "net_spin_μB": 0, "structure_in_HSE06": "One O lies on a 4-fold site of C, with 4 Si at 2.00 to 2.02 Å.", "relaxation_energy_eV": {"HSE06": 0.69, "DD-r²SCAN": 0.78, "HISS": 0.85, "r²SCAN": 0.66}, "phonon_energy_meV": {"HSE06": 38, "DD-r²SCAN": 38, "HISS": 39, "r²SCAN": 37}, "Huang_Rhys_factor": {"HSE06": 17.0, "DD-r²SCAN": 19.0, "HISS": 20.0, "r²SCAN": 16.0}}, {"charge": 1, "net_spin_μB": 1, "structure_in_HSE06": "One O lies 0.44 Å from a 4-fold site of C, with 3 Si at 1.83 to 1.85 Å.", "relaxation_energy_eV": {"HSE06": 0.4, "DD-r²SCAN": 0.54, "HISS": 0.61, "r²SCAN": 0.39}, "phonon_energy_meV": {"HSE06": 40, "DD-r²SCAN": 42, "HISS": 44, "r²SCAN": 39}, "Huang_Rhys_factor": {"HSE06": 8.7, "DD-r²SCAN": 11.0, "HISS": 12.0, "r²SCAN": 8.5}}], "electron_capture": {"reaction": "O_C(+2) + e⁻ → O_C(+1)", "centre": "attractive", "energy_released_eV": {"HSE06": 1.01, "DD-r²SCAN": 1.28, "HISS": 1.23, "r²SCAN": 0.9}, "barrier_on_the_curves_eV": {"HSE06": "not found, as the level stops moving", "DD-r²SCAN": "not found, as the level stops moving", "HISS": "not found, as the level stops moving", "r²SCAN": "not found, as the level stops moving"}, "Marcus's_barrier_eV": {"HSE06": 0.1, "DD-r²SCAN": 0.15, "HISS": 0.09, "r²SCAN": 0.07}, "emitted_light_eV": {"HSE06": 0.61, "DD-r²SCAN": 0.75, "HISS": 0.62, "r²SCAN": 0.51}, "absorbed_light_that_frees_the_carrier_eV": {"HSE06": 1.7, "DD-r²SCAN": 2.06, "HISS": 2.07, "r²SCAN": 1.56}, "no_cross_section": "The curves give none."}, "hole_capture": {"reaction": "O_C(+1) + h⁺ → O_C(+2)", "centre": "repulsive", "energy_released_eV": {"HSE06": 2.13, "DD-r²SCAN": 2.22, "HISS": 2.45, "r²SCAN": 1.71}, "Marcus's_barrier_eV": {"HSE06": 1.15, "DD-r²SCAN": 0.93, "HISS": 1.02, "r²SCAN": 0.66}, "emitted_light_eV": {"HSE06": 1.44, "DD-r²SCAN": 1.44, "HISS": 1.61, "r²SCAN": 1.05}, "its_width_at_0_K_eV": {"HSE06": 0.37, "DD-r²SCAN": 0.39, "HISS": 0.4, "r²SCAN": 0.37}, "absorbed_light_that_frees_the_carrier_eV": {"HSE06": 2.54, "DD-r²SCAN": 2.76, "HISS": 3.06, "r²SCAN": 2.1}, "doubts_on_the_cross_section": "In HSE06 the capture releases over three times its relaxation energy, where one vibration gives far too little, and other routes usually take over.", "direct_multiphonon_cross_section_at_300_K_cm²": {"HSE06": "under 1e-24", "DD-r²SCAN": "under 1e-24", "HISS": "under 1e-24", "r²SCAN": 2.8e-22}, "in_HSE06": {"coupling_eV_per_u½Å": 0.025, "coupling_taken_at": "O_C(+2)", "Sommerfeld_factor_at_300_K": 0.0028}}, "agreement_between_methods": {"the_level_lies": {"in the gap's upper half": "HSE06, DD-r²SCAN, HISS and r²SCAN"}, "the_electron's_capture_is": {"inverted": "HSE06, DD-r²SCAN, HISS and r²SCAN"}, "the_hole's_capture_is": {"inverted": "HSE06, DD-r²SCAN, HISS and r²SCAN"}, "range_of_λ_among_the_hybrids_as_percent_of_its_mean": 28}, "atoms_in_HSE06": {"orbital_that_takes_the_carrier": "By Löwdin's projections at x = 0.5 and one k-point, which can make like atoms differ, it has 36% on Si1 (mostly p), 9% on O1 (mostly s), 6% on Si2 (mostly p) and 6% on Si3 (mostly p), and 12% on the half of the atoms that is furthest from the defect.", "bonds_and_near_distances_that_change_most_Å_from_+2_to_+1": ["Si1–O1 1.996 → 2.602", "Si4–O1 2.019 → 1.827", "Si3–O1 1.997 → 1.846", "Si2–O1 1.997 → 1.848", "Si5–C1 1.919 → 1.874", "C2–Si6 1.918 → 1.879"], "columns": "atom | place at x = 0, in Å from the defect's middle | move to x = 1, in Å | moments at x = 0 and 1, in μB | Bader charges likewise", "nearest_atoms": ["O1 | 0.00 0.00 0.00 | 0.35 -0.20 -0.17 | 0.00 0.09 | -1.69 -1.74", "Si1 | -1.63 0.94 0.66 | -0.13 0.07 0.07 | 0.00 0.37 | 2.88 2.33", "Si2 | 0.00 -1.89 0.66 | 0.04 0.04 -0.04 | 0.00 0.03 | 2.88 2.91", "Si3 | 1.63 0.94 0.66 | -0.01 -0.06 -0.05 | 0.00 0.03 | 2.88 2.91", "Si4 | 0.00 0.00 -2.02 | 0.05 -0.03 0.05 | 0.00 0.02 | 2.87 2.92", "C1 | -1.52 0.88 2.50 | -0.05 0.03 0.07 | 0.00 0.04 | -2.85 -2.90", "C2 | -3.06 -0.01 -0.01 | -0.07 0.01 0.01 | 0.00 0.03 | -2.85 -2.88", "Si5 | -3.09 1.78 3.15 | -0.02 0.01 0.03 | 0.00 0.03 | 2.85 2.86", "Si6 | -4.63 0.90 0.63 | -0.03 0.01 0.01 | 0.00 0.03 | 2.86 2.86"]}, "curves_in_HSE06": {"columns": "x | Q in u½Å | the cell's energy in eV above its own minimum, of O_C(+2) | of O_C(+1). Brackets mark a point that the curve leaves out, as one charge's electrons are changing their state there or before it, and a dash one that wasn't obtained.", "points": ["-0.95 | -2.16 | 2.705 | 2.852", "-0.80 | -1.81 | 1.493 | 1.696", "-0.61 | -1.38 | 0.656 | 0.919", "-0.45 | -1.03 | 0.293 | 0.593", "0.00 | 0.00 | 0.000 | 0.315", "0.25 | 0.57 | 0.046 | 0.265", "0.50 | 1.13 | 0.163 | 0.169", "0.75 | 1.70 | 0.345 | 0.054", "1.00 | 2.27 | 0.601 | 0.000", "1.42 | 3.23 | 1.240 | 0.197", "1.73 | 3.92 | 1.893 | 0.608", "2.10 | 4.76 | 2.902 | 1.396", "2.49 | 5.66 | 4.282 | 2.592"]}, "host_crystal": {"primitive_cell_Å": ["3.0779 0.0000 0.0000", "-1.5390 2.6655 0.0000", "0.0000 0.0000 10.0772"], "supercell_matrix": [[0, 4, 0], [2, -1, -1], [-5, -2, 0]], "nearest_image_Å": 12.3, "means_over_directions_in_r²SCAN": {"optical_permittivity": 6.64, "static_permittivity": 10.0, "mean_longitudinal_optical_phonon_meV": 121}, "masses_of_one_band_and_valley_in_HSE06": {"electron": {"density_of_states": 0.35, "harmonic_mean": 0.34}, "hole": {"density_of_states": 1.6, "harmonic_mean": 0.68}}}, "notes_on_the_results": {"notes_with_values_in_HSE06_unless_they_name_another_method": ["In HSE06, DD-r²SCAN, HISS and r²SCAN the level stops moving along the line before it reaches the conduction band. An excited state, which an extended curve may follow, or other motions could still take it there, so this doesn't show that electrons are captured slowly.", "In HSE06, DD-r²SCAN, HISS and r²SCAN the carrier moves to other atoms on the way to the conduction band, and the curves follow it. Its first orbital might still reach the band."]}, "run_times": ["HSE06 relaxation and search for lower electronic states in our DFT code, 3 runs (160 atoms): 21 to 26 s each on one H200.", "HSE06 in our DFT code: both charges' relaxations, the points of both curves, and the searches for lower electronic states (160 atoms): 188 s on one H200.", "HSE06 relaxation of the perfect supercell, and band edges in the primitive cell, in our DFT code (160 atoms): 17 s on one H200.", "HSE06 electron–phonon couplings with the band edges in our DFT code (160 atoms): 134 s on one H200.", "DD-r²SCAN in our DFT code: both charges' relaxations, the points of both curves, and the searches for lower electronic states (160 atoms): 246 s on one H200.", "DD-r²SCAN relaxation of the perfect supercell, and band edges in the primitive cell, in our DFT code (160 atoms): 22 s on one H200.", "HISS in our DFT code: both charges' relaxations, the points of both curves, and the searches for lower electronic states (160 atoms): 228 s on one H200.", "HISS relaxation of the perfect supercell, and band edges in the primitive cell, in our DFT code (160 atoms): 24 s on one H200.", "r²SCAN in our DFT code: both charges' relaxations, the points of both curves, and the searches for lower electronic states (160 atoms): 1,215 s on 32 vCPUs (Intel Xeon).", "r²SCAN relaxation of the perfect supercell, and band edges in the primitive cell, in our DFT code (160 atoms): 27 s on 32 vCPUs (AMD EPYC)."]}